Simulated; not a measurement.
{"material": "P-6m2 MoC(10-10) on P4₂/mnm IrO₂(110)", "family": "joints between two conductors", "design": {"substrate": "IrO2", "film": "MoC", "fit": 1}, "method": "One abrupt interface between two stoichiometric slabs in vacuum, at 0 K, with the film strained to the substrate. Indices are on the axes of each space group's standard setting. Each crystal was relaxed beforehand in r²SCAN+rVV10 in VASP. The learned potential PET-MAD ranked its faces and endings, and with D3 chose the arrangement, and but for magnetic metals and some other magnets set the film's thinning and inner displacements and each slab's far face, which DFT holds as they are. r²SCAN+rVV10 in our DFT code (PAW, 480 eV, dipole correction) relaxed up to 6 Å on each side of the interface, and the same atoms of each slab alone, for up to three pairs of endings. The values are those of the pair with the highest work of separation less the cost of its two cuts, which is the potential's less what the bare slabs gain in DFT.", "check_against_measurements": {"summary": "The works were compared with published values for 30 pairs. The 6 pairs of solid elements, whose values rest on estimated surface energies, were 0.27 J/m² off (root mean square), but the 24 of a metal on a carbide, nitride or boride, mostly measured as liquid drops and then raised by 28% (the median by which the solid metals' calculated surface energies exceed their liquids' measured surface tensions), were 1.3 J/m² too high on average, and their differences hardly beat predicting none (1.15 against 1.26 J/m²). The work functions of 41 faces, nearly all of elements, were 0.31 eV off, and 0.11 eV too low on average. Works between other compounds, and the distance, are unchecked. About a fifth of the library was added after this comparison: most of its magnets, ordered alloys and semimetals, every crystal of over 24 atoms, and those with Pr, Nd or a noble gas.", "properties": {"work of separation": {"bar": "missed, with an error in a change of 1.18 J/m², against a bar of 0.45 and 1.44 for predicting no change", "least_change_taken_as_resolved": "1.45 J/m²"}, "contact potential": {"bar": "missed, with an error in a change of 0.41 eV, against a bar of 0.30 and 0.82 for predicting no change", "least_change_taken_as_resolved": "0.45 eV"}}}, "warnings": ["Nothing tests how far the two crystals would react in time, or whether this interface could be grown. Other faces, endings or oxygen contents can give very different values."], "substrate": {"formula": "IrO2", "space_group": "P4_2/mnm", "lattice_lengths_A": [4.47, 4.47, 3.159], "face": "(110)", "cells_in_the_ending": 1, "outer_planes_before_relaxing": "O, Ir₂O₂ at 1.2 Å, O at 2.4 Å", "on_the_relaxed_bare_face": "each element's outermost atom lies at a depth of 0.0 Å for O and 1.2 Å for Ir", "bare_work_function_eV": 6.04}, "film": {"formula": "MoC", "space_group": "P-6m2", "lattice_lengths_A": [2.909, 2.909, 2.82], "face": "(10-10)", "cells_in_the_ending": 1, "outer_planes_before_relaxing": "C, Mo at 0.8 Å, C at 2.5 Å", "on_the_relaxed_bare_face": "each element's outermost atom lies at a depth of 0.0 Å for C and 0.6 Å for Mo", "note": "The lattice lengths are the unstrained crystal's, and the bare levels the strained film's.", "bare_work_function_eV": 5.48}, "fit": "5 cells of MoC(10-10) on 2 of IrO₂(110), with [2-423] along [001], in 39.9 Å² and 98 atoms; the film is strained by +0.2% and −2.8% in the plane and +0.8% along its normal", "values": {"work_of_separation_J_per_m2": 2.49, "shortest_distance_across_A": 1.39, "contact_potential_eV": -0.56}, "standard_errors": {}, "definitions": {"work_of_separation_J_per_m2": "The energy to part the interface into two relaxed slabs, with the film still strained.", "shortest_distance_across_A": "The shortest distance between an atom of the substrate and one of the film.", "contact_potential_eV": "The film's work function less the substrate's, on the bare faces that join."}, "search": ["the learned potential PET-MAD, with D3's dispersion, relaxed 32 placings, and has a work of separation of 2.57 J/m² for this one", "IrO₂ ends, before relaxing and in one cell of its face, in O, Ir₂O₂ at 1.2 Å, O at 2.4 Å", "MoC ends, before relaxing and in one cell of its face, in C, Mo at 0.8 Å, C at 2.5 Å"], "other_endings": [], "bonding": "shortest distance across 1.39 Å (C–O, the film's atom first); contacts within 1.17 times their covalent radii and 0.7 Å of both atoms' shortest: C–O 5.0 per nm² at 1.39–1.43 Å, C–Ir 5.0 per nm² at 2.14–2.17 Å", "structure": {"cell_A": [[6.318, 0.0, 0.0], [0.0, 6.322, 0.0], [0.0, 0.0, 38.4]], "symbols": "O Ir Ir O O O O Ir Ir O O O O Ir Ir O O O O Ir Ir O O O O Ir Ir O O O O Ir Ir O O O O Ir Ir O O O O Ir Ir O O O Mo C Mo C Mo C Mo C Mo C Mo C Mo C Mo C Mo C Mo C Mo C Mo C Mo C Mo C Mo C Mo C Mo C Mo C Mo C Mo C Mo C Mo C Mo C Mo C Mo C", "substrate_atoms": 48, "positions_from_the_learned_potential_A": [[6.32, 0.02, 7.28], [6.32, 3.18, 8.52], [1.58, 0.02, 8.43], [1.58, 1.98, 8.4], [1.58, 4.38, 8.39], [6.32, 0.01, 9.68], [6.32, 3.14, 10.43], [0.0, 6.32, 11.63], [1.58, 3.16, 11.63], [1.58, 5.11, 11.62], [1.58, 1.21, 11.63], [0.0, 3.16, 12.85], [0.0, 0.0, 13.59], [0.01, 3.16, 14.78], [1.58, 6.32, 14.85], [1.59, 1.94, 14.82], [1.59, 4.37, 14.8], [6.3, 6.29, 16.07], [6.31, 3.18, 16.71], [6.22, 0.03, 18.19], [1.6, 3.14, 17.82], [1.51, 5.1, 17.89], [1.52, 1.21, 18.09], [0.17, 3.28, 19.1], [3.16, 0.02, 7.28], [3.16, 3.18, 8.52], [4.74, 0.02, 8.43], [4.74, 1.98, 8.4], [4.74, 4.38, 8.39], [3.16, 0.01, 9.68], [3.16, 3.14, 10.43], [3.16, 6.32, 11.63], [4.74, 3.16, 11.63], [4.74, 5.11, 11.62], [4.74, 1.21, 11.63], [3.16, 3.16, 12.85], [3.16, 0.0, 13.59], [3.18, 3.16, 14.78], [4.74, 6.32, 14.84], [4.75, 1.94, 14.79], [4.75, 4.37, 14.78], [3.16, 6.32, 16.08], [3.21, 3.14, 16.71], [3.05, 6.28, 18.23], [4.75, 3.16, 17.94], [4.67, 5.11, 18.12], [4.65, 1.2, 17.96], [3.13, 3.03, 19.17], [1.43, 1.47, 31.12], [2.07, 5.89, 30.39], [2.7, 0.84, 28.67], [3.33, 5.26, 27.81], [1.43, 1.47, 26.13], [2.06, 5.9, 25.27], [2.7, 0.85, 23.58], [3.32, 5.28, 22.78], [3.98, 0.22, 21.01], [2.23, 5.94, 20.19], [5.23, 2.73, 31.12], [5.86, 0.84, 30.39], [0.17, 2.1, 28.67], [0.8, 0.21, 27.81], [5.22, 2.74, 26.13], [5.86, 0.84, 25.27], [0.17, 2.1, 23.6], [0.81, 0.19, 22.73], [1.43, 1.45, 21.08], [5.91, 0.74, 20.18], [2.7, 4.0, 31.12], [3.33, 2.1, 30.39], [3.96, 3.37, 28.67], [4.59, 1.47, 27.81], [2.7, 4.0, 26.13], [3.33, 2.11, 25.27], [3.96, 3.37, 23.6], [4.59, 1.46, 22.75], [5.21, 2.71, 21.15], [3.28, 2.22, 20.32], [0.17, 5.26, 31.12], [0.8, 3.36, 30.39], [1.43, 4.63, 28.67], [2.06, 2.73, 27.81], [0.17, 5.26, 26.13], [0.8, 3.37, 25.27], [1.44, 4.64, 23.61], [2.05, 2.74, 22.75], [2.7, 4.04, 21.12], [0.69, 3.33, 20.39], [3.96, 0.21, 31.12], [4.59, 4.63, 30.39], [5.22, 5.9, 28.67], [5.86, 4.0, 27.81], [3.96, 0.21, 26.13], [4.59, 4.63, 25.27], [5.23, 5.9, 23.59], [5.87, 4.0, 22.8], [0.21, 5.31, 21.05], [4.64, 4.62, 20.67]], "relaxed_positions_A": [[6.32, 0.02, 7.28], [6.32, 3.18, 8.52], [1.58, 0.02, 8.43], [1.58, 1.98, 8.4], [1.58, 4.38, 8.39], [6.32, 0.01, 9.68], [6.32, 3.14, 10.43], [0.0, 6.32, 11.63], [1.58, 3.16, 11.63], [1.58, 5.11, 11.62], [1.58, 1.21, 11.63], [0.0, 3.16, 12.85], [0.0, 0.0, 13.59], [0.01, 3.16, 14.77], [1.58, 6.32, 14.84], [1.59, 1.95, 14.81], [1.59, 4.37, 14.79], [6.3, 6.28, 16.06], [6.31, 3.21, 16.7], [6.23, 0.05, 18.16], [1.61, 3.15, 17.82], [1.51, 5.1, 17.91], [1.53, 1.22, 18.02], [0.19, 3.26, 19.11], [3.16, 0.02, 7.28], [3.16, 3.18, 8.52], [4.74, 0.02, 8.43], [4.74, 1.98, 8.4], [4.74, 4.38, 8.39], [3.16, 0.01, 9.68], [3.16, 3.14, 10.43], [3.16, 6.32, 11.63], [4.74, 3.16, 11.63], [4.74, 5.11, 11.62], [4.74, 1.21, 11.63], [3.16, 3.16, 12.85], [3.16, 0.0, 13.59], [3.18, 3.16, 14.77], [4.74, 6.32, 14.83], [4.75, 1.95, 14.79], [4.75, 4.38, 14.77], [3.16, 6.32, 16.07], [3.22, 3.16, 16.7], [3.06, 6.3, 18.21], [4.75, 3.18, 17.92], [4.68, 5.13, 18.09], [4.67, 1.23, 17.92], [3.16, 3.01, 19.16], [1.46, 1.47, 31.16], [2.1, 5.9, 30.43], [2.73, 0.84, 28.71], [3.36, 5.27, 27.85], [1.46, 1.48, 26.17], [2.1, 5.9, 25.31], [2.73, 0.85, 23.63], [3.36, 5.27, 22.79], [4.02, 0.21, 21.05], [2.28, 5.94, 20.21], [5.26, 2.74, 31.16], [5.89, 0.84, 30.43], [0.2, 2.11, 28.71], [0.83, 0.21, 27.85], [5.25, 2.74, 26.17], [5.89, 0.85, 25.31], [0.2, 2.1, 23.63], [0.84, 0.21, 22.75], [1.45, 1.44, 21.06], [5.94, 0.71, 20.18], [2.73, 4.0, 31.16], [3.36, 2.1, 30.43], [3.99, 3.37, 28.71], [4.62, 1.47, 27.85], [2.73, 4.0, 26.17], [3.36, 2.11, 25.31], [3.99, 3.37, 23.65], [4.61, 1.47, 22.77], [5.23, 2.73, 21.17], [3.31, 2.22, 20.35], [0.2, 5.27, 31.16], [0.83, 3.37, 30.43], [1.46, 4.64, 28.71], [2.1, 2.74, 27.85], [0.2, 5.27, 26.17], [0.83, 3.37, 25.31], [1.47, 4.64, 23.64], [2.08, 2.74, 22.78], [2.73, 4.05, 21.13], [0.7, 3.34, 20.4], [3.99, 0.21, 31.16], [4.62, 4.63, 30.43], [5.25, 5.9, 28.71], [5.89, 4.0, 27.85], [3.99, 0.21, 26.17], [4.62, 4.64, 25.31], [5.26, 5.9, 23.64], [5.89, 4.01, 22.84], [0.21, 5.27, 21.11], [4.65, 4.6, 20.67]], "largest_force_eV_per_A": 0.012}, "run_times": ["structure search with the learned potential PET-MAD and D3 (98 atoms): 234 s on 16 vCPUs (AMD EPYC).", "r²SCAN+rVV10 relaxation of a slab in our DFT code, 3 runs (48 to 98 atoms): 59 to 970 s each on 16 vCPUs (AMD EPYC, Intel Xeon).", "r²SCAN+rVV10 single point of a slab in our DFT code, 3 runs (48 to 98 atoms): 35 to 233 s each on 16 vCPUs (AMD EPYC, Intel Xeon)."]}